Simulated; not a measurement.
{"formula": "Mn3O4F2", "space_group": "P-1", "property": "refractive index and optical absorption", "method": {"name": "r²SCAN+U by independent particles, moved to HSE06's gap, without excitons, local fields, phonons or spin–orbit coupling", "program": "dft", "known_error": "We have no test on magnets, and in our tests on 54 other crystals with direct gaps over 1.2 eV, it missed the refractive index measured below the gap by 3% on average."}, "notes": ["The onsets share the error of HSE06's gap. In our tests on 44 magnetic insulators of 3d metals, HSE06 missed the measured gap, mostly an edge of absorption, by 0.7 eV on average, and was usually too wide.", "The remaining notes are on the crystal's structure and ground state.", "In our tests on oxides, the gap in r²SCAN with a U missed measured ones by 0.5 eV on average, and was about as often too wide as too narrow.", "r²SCAN+U can choose the wrong magnetic order, or give one to a crystal that really has none."], "caution": "Some of these results are doubtful; see the notes after them.", "values": {"refractive_index_at_long_wavelengths": 2.34, "electronic_permittivity": 5.49, "refractive_index_at_589_nm": 2.56, "refractive_index_at_589_nm_by_polarisation": {"at 43° from a": 2.49, "at 56° from b": 2.56, "at 30° from c": 2.62}, "birefringence_at_long_wavelengths": 0.19, "birefringence_at_589_nm": 0.139, "abbe_number": null, "onset_of_direct_absorption_at_1_per_μm_eV": 2.55, "onset_above_band_gap_eV": 0.28, "onset_of_direct_absorption_at_10_per_μm_eV": 2.73, "direct_absorption_at_589_nm_per_μm": 0, "efficiency_of_an_ideal_solar_cell_0.5_μm_thick_by_direct_absorption_percent": 11.4}, "structure": {"cell": {"a": 5.407, "b": 5.437, "c": 6.884, "alpha": 74.39, "beta": 73.78, "gamma": 75.99}, "sites": [["Mn", "1a", 0, 0, 0], ["Mn", "1b", 0, 0, 0.5], ["Mn", "2i", 0.3057, 0.3451, 0.1735], ["Mn", "2i", 0.3101, 0.3591, 0.6673], ["O", "2i", 0.0362, 0.6521, 0.6649], ["O", "2i", 0.0889, 0.125, 0.7008], ["O", "2i", 0.2118, 0.2569, 0.9603], ["O", "2i", 0.4275, 0.4352, 0.3748], ["F", "2i", 0.337, 0.7091, 0.9819], ["F", "2i", 0.4008, 0.9387, 0.3268]], "relaxed_in": "r²SCAN+U (U = 1.7 eV on Mn)", "starting_structure": "a calculated one from the Materials Project"}, "ground_state": {"method": "r²SCAN+U", "program": "dft", "energy_above_hull_meV_per_atom": 34, "magnetic_order": "antiferromagnetic"}, "notes_on_the_results": {"notes": ["Every transition is moved up by 1.29 eV, which makes the least direct gap 2.31 eV, as in HSE06. The band gap in HSE06 is 2.27 eV, and without phonons nothing is absorbed between the two.", "The transition across r²SCAN+U's least direct gap is forbidden or nearly so: its Kane energy 2|p|²/m is under 0.01 eV. The first transition at that point whose mean Kane energy is 1 eV or more lies 2.57 eV higher.", "Some polarisation reaches 1 per μm at 2.50 eV, and at 2.62 eV all of them do, a spread of 0.12 eV. The first polarisation lies at 42° from a and the last at 51° from c, 78° apart.", "Up to 9 eV, the mean ε₂, smoothed by 0.1 eV, has peaks of 3.9 at 3.3 eV and 6.7 at 5.6 eV.", "The mean index rises by 0.3263 from 656 to 486 nm, for an Abbe number of 4.8, which doesn't count, since the crystal absorbs at or near those wavelengths.", "Sunlight (AM1.5G) offers 9.4 mA/cm² above the band gap of 2.27 eV, of which a film 500 nm thick on a mirror, with no reflection at its front, absorbs 6.3. With only the radiative loss of a perfect absorber with that gap, a film's efficiency would be 11.4%. That is as uncertain as the absorption near the edge.", "The shift exceeds the gap that it corrects, so the strength of the absorption near the edge is uncertain. Where that absorption is strong, the index is uncertain too, even at long wavelengths. In a magnet one shift for all transitions is crude, and those within an ion's own shell, which colour many such crystals, are missing."]}, "run_times": {"this_property": ["HSE06 single point with band energies (36 atoms, 3×3×3 k-mesh, bands at 8 k-points, spin-polarised): 98 s on 16 vCPUs (AMD EPYC).", "r²SCAN+U single point with independent-particle optics (36 atoms, 144 k-points, 36-point k-mesh for the optics, 315 bands, k·p interpolation between the k-points, spin-polarised): 3.8 min on 16 vCPUs (AMD EPYC).", "r²SCAN+U single point with independent-particle optics (36 atoms, 144 k-points, 1 k-point for the optics, 104 empty bands, spin-polarised): 1.8 min on 16 vCPUs (AMD EPYC).", "Together these used 1.9 vCPU-hours."]}}